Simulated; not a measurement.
{"formula": "SrNbH5", "space_group": "Pnnm", "property": "spin–orbit splittings at the band edges", "method": {"name": "r²SCAN with spin–orbit coupling", "program": "dft", "known_error": "In our tests on 11 semiconductors with no atom heavier than tellurium, r²SCAN's split-off energies were typically 5% under the measured ones (in Carrier and Wei, arXiv:cond-mat/0403409), while its gaps are usually too narrow, and its spin splittings have had only one test against measurement (Sakano et al., arXiv:1205.3005)."}, "notes": ["The bands, and so the gap, were made self-consistent with spin–orbit coupling, with no atom moved.", "The crystal has an inversion, which with time reversal keeps every level twofold, so no band's spins are split.", "Coordinates of k are in the reciprocal axes of the conventional cell.", "The remaining notes are on the crystal's structure and ground state.", "The crystal's relaxation began in space group Pmn2_1 with 28 atoms in the primitive cell, and ended within 0.03 Å of the higher symmetry of space group Pnnm."], "caution": "The crystal's structure or ground state is in some doubt; see the notes after the results.", "values": {"r²SCAN_gap_without_the_coupling_eV": 0.16, "r²SCAN_gap_with_the_coupling_eV": 0.16, "valence_top_at": "near k = (0.1, 0.5, 0.5)", "conduction_bottom_at": "near k = (0, 0, 0.23)", "valence_spin_splitting_meV": 0, "valence_spin_splitting_coefficient_α_eV_Å": 0, "conduction_spin_splitting_meV": 0, "conduction_spin_splitting_coefficient_α_eV_Å": 0}, "structure": {"cell": {"a": 4.739, "b": 12.401, "c": 5.301}, "sites": [["Sr", "4g", 0.2425, 0.1515, 0], ["Nb", "4g", 0.2385, 0.4453, 0], ["H", "4e", 0, 0, 0.2493], ["H", "4f", 0, 0.5, 0.2736], ["H", "4g", 0.1648, 0.6021, 0], ["H", "8h", 0.241, 0.8285, 0.2686]], "relaxed_in": "r²SCAN", "starting_structure": "a guess, made by putting other elements into another crystal's structure, and relaxing or resizing it with learned potentials"}, "ground_state": {"method": "r²SCAN", "program": "dft", "energy_above_hull_meV_per_atom": 0, "magnetic_order": "none"}, "notes_on_the_results": {"notes": ["Without the coupling, neither edge is a threefold level that lies clear of the other bands, so no split-off energy is given.", "The remaining notes are on the crystal's structure and ground state.", "In r²SCAN, a gap as narrow as this crystal's is often half the real one, or less."]}, "run_times": {"this_property": ["r²SCAN+SOC single point with band energies (28 atoms, 60 k-points, with a search for the band edges over many further k-points): 33 s on 16 vCPUs (Intel Xeon)."]}}